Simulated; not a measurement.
{"property": "binding energies and charge levels of a defect pair", "host": "monoclinic HfO₂", "formula": "HfO2", "space_group": "P2_1/c", "defect": "S on a site of O next to S on a site of O", "symbol": "S_O–S_O", "method": "The defects' values and the gaps are calculated by DFT, and not measured. The main ones are the hybrid HSE06's, with PBE0's and r²SCAN's beside them where those were obtained. The program is the DFT code, a plane-wave PAW code, at 420 eV, with one mean-value k-point in each supercell. In every functional the cell is held at r²SCAN's lattice, and the host's sites and the distances between them are r²SCAN's. At each charge r²SCAN relaxed many starts in the small cell (sites, bonds made or broken, spins and random moves), and the best of those in the main cell. HSE06 then relaxed the best few at the charges that might be stable, with further starts where a carrier might settle on one atom. PBE0, whose gap is wider, relaxed HSE06's lowest states again. Charged cells have Kumagai and Oba's correction (Phys. Rev. B 89, 195205), by our own code, with the static permittivity. Band edges are the perfect crystal's in the same functional, a hybrid's from a coarse mesh plus r²SCAN's change to a fine one, and they aren't shifted to the measured gap. As a check of the size, r²SCAN's lowest structures were relaxed again in the large cell. There is no spin–orbit coupling, dispersion term or vibrational energy. Each run's spin is collinear and fixed. Open shells with no net spin were tried only on dangling bonds in a covalent crystal, or where some moments had turned over by themselves. Holes on separate anions were mostly tried only with parallel spins, so their net spin is undecided.", "known_error": "Against 60 measured levels of pairs, most of them in Si and none a deep one in an oxide, this method's HSE06 missed by 0.09 eV on average and by at most 0.42, so close levels or spins may be in the wrong order, and 14 of the 60 came out metastable or at or beyond a band's edge. Against 18 measured binding energies HSE06 missed by 0.21 eV on average and by at most 0.74, nearly always binding too strongly. Other functionals' values weren't checked against measurements. Levels in wide-gap oxides and nitrides are probably less sure, since they move with the share of exact exchange. The large cell moved about 95% of r²SCAN's levels and bindings by 0.09 eV or less, though it tends to move a layered host's further. Searching 61 defects again, with three times the random moves, found a lower state in HSE06 for 5 of them, by 0.2 to 0.5 eV, and at 7 of 183 stable charges.", "definitions": "The two parts are nearest neighbours of their kinds of site, and an interstitial lies beside its partner or on an atom beside it. A binding energy is the separate parts' energy less the pair's, so it's positive where they attract. At a fixed charge the parts share it in the cheapest way that their counted states allow, which may leave a hole (h⁺) or an electron (e⁻) to the crystal. At a given Fermi level each has its own stable charge, and electrons come and go at that level. A neutral defect is the lowest of its neutral state and its charged ones with their carriers given to the crystal, at the band's edge or self-trapped. Each charge has the lowest sites, shape and spin that were found for it, so a level may join states on unlike sites. Levels are thermodynamic. Stable charges, structures and unlabelled values are HSE06's. A level at or just beyond an edge is of a localised state, and may lie inside the real gap, above all where HSE06's is too narrow. Another functional's values are for the same charges, from its own valence band, and may lie outside its own gap. They're left out where no such state was obtained in it, or its lowest isn't counted. A state isn't counted if a carrier has over 30% of its weight spread on the far half of the atoms, so shallow, hydrogen-like levels are missing, and such a donor or acceptor shows as charged across the gap. Nor is one in which the host breaks down at an extreme charge, by joining its anions with more holes than the parts bring or by further atoms leaving their sites, though most that have a milder charge's shape do count, as do most pairs with v_O at +2. Such states weren't searched in full. A state's energy is its cell's less the perfect cell's, with its electrons exchanged at the valence band's top and no reservoir for its atoms. Its nearest atoms are in Å from its middle. An atom's moment is the spin in its share of the cell, which can be a neighbour's dangling bond's. A small v is a vacancy.", "notes_with_values_in_HSE06_unless_they_name_another_method": ["Some of these results are doubtful; see the notes after them."], "band_gap_eV": {"HSE06": 5.69, "PBE0": 6.45, "r2SCAN": 4.59}, "binding_energies": {"at_fixed_charge": [{"reaction": "S_O(+4) + S_O(+4) → S_O–S_O(+8)", "doubt": "Undecided, since in HSE06 it would move by -0.5 eV with the rearranged states that aren't counted.", "binding_eV": {"HSE06": -1.54, "PBE0": -1.54, "r2SCAN": -1.54, "r2SCAN_in_the_large_cell": -1.35}}, {"reaction": "S_O(+2) + S_O(+4) → S_O–S_O(+6)", "doubt": "Undecided, since in HSE06 it would move by +0.7 eV with the rearranged states that aren't counted.", "binding_eV": {"HSE06": -0.03, "PBE0": -0.03, "r2SCAN": -0.01, "r2SCAN_in_the_large_cell": 0.13}}, {"reaction": "S_O(+2) + S_O(+2) → S_O–S_O(+4)", "binding_eV": {"HSE06": 0.36, "PBE0": 0.35, "r2SCAN": 0.33, "r2SCAN_in_the_large_cell": 0.38}}, {"reaction": "S_O(0) + S_O(+2) → S_O–S_O(+2)", "binding_eV": {"HSE06": 1.37, "PBE0": 1.38, "r2SCAN": 1.43, "r2SCAN_in_the_large_cell": 1.43}}, {"reaction": "S_O(0) + S_O(0) → S_O–S_O(0)", "binding_eV": {"HSE06": 0.5, "PBE0": 0.5, "r2SCAN": 0.45, "r2SCAN_in_the_large_cell": 0.47}}, {"reaction": "S_O(-1) + S_O(0) → S_O–S_O(-1)", "binding_eV": {"HSE06": 0.58, "PBE0": 0.58, "r2SCAN": 0.5}}], "by_fermi_level_in_HSE06": [{"fermi_level": "the host's own trapped hole's", "reaction": "S_O(+8) + S_O(+8) + 8 e⁻ → S_O–S_O(+8)", "doubt": "Undecided, since in HSE06 it would move by -1.6 eV with the rearranged states that aren't counted.", "binding_eV": {"HSE06": -6.44}}, {"fermi_level": "mid-gap", "reaction": "S_O(0) + S_O(0) → S_O–S_O(0)", "binding_eV": {"HSE06": 0.5}}, {"fermi_level": "the conduction band's bottom", "reaction": "S_O(-1) + S_O(-1) → S_O–S_O(-1) + e⁻", "binding_eV": {"HSE06": 0.46}}], "between_neutral_defects_in_HSE06": {"binding_eV": {"HSE06": 0.5}, "with_their_carriers_in_the_crystal": []}}, "stable_charges_in_HSE06": [8, 6, 4, 2, 0, -1], "charge_transition_levels": [{"transition": "(+8/+6)", "above_valence_band_eV": {"HSE06": 0.71, "PBE0": 1.08, "r2SCAN": -0.09, "r2SCAN_in_the_large_cell": -0.05}, "below_conduction_band_in_HSE06_eV": 4.98}, {"transition": "(+6/+4)", "above_valence_band_eV": {"HSE06": 1.26, "PBE0": 1.65, "r2SCAN": 0.49, "r2SCAN_in_the_large_cell": 0.57}, "below_conduction_band_in_HSE06_eV": 4.42}, {"transition": "(+4/+2)", "above_valence_band_eV": {"HSE06": 1.52, "PBE0": 1.9, "r2SCAN": 0.68, "r2SCAN_in_the_large_cell": 0.71}, "below_conduction_band_in_HSE06_eV": 4.17}, {"transition": "(+2/0)", "above_valence_band_eV": {"HSE06": 2.46, "PBE0": 2.84, "r2SCAN": 1.72, "r2SCAN_in_the_large_cell": 1.72}, "below_conduction_band_in_HSE06_eV": 3.23}, {"transition": "(0/-1)", "above_valence_band_eV": {"HSE06": 5.49, "PBE0": 5.9, "r2SCAN": 4.66, "r2SCAN_in_the_large_cell": 4.64}, "below_conduction_band_in_HSE06_eV": 0.19}], "levels_of_metastable_charges_between": [{"transition": "(+8/+7)", "above_valence_band_eV": {"HSE06": 1.34, "r2SCAN": 0.36}, "below_conduction_band_in_HSE06_eV": 4.35}, {"transition": "(+7/+6)", "above_valence_band_eV": {"HSE06": 0.08, "r2SCAN": -0.55}, "below_conduction_band_in_HSE06_eV": 5.61}, {"transition": "(+6/+5)", "above_valence_band_eV": {"HSE06": 1.81, "r2SCAN": 0.88}, "below_conduction_band_in_HSE06_eV": 3.88}, {"transition": "(+5/+4)", "above_valence_band_eV": {"HSE06": 0.72, "r2SCAN": 0.11}, "below_conduction_band_in_HSE06_eV": 4.97}, {"transition": "(+4/+3)", "above_valence_band_eV": {"HSE06": 2.22, "r2SCAN": 1.21}, "below_conduction_band_in_HSE06_eV": 3.47}, {"transition": "(+3/+2)", "above_valence_band_eV": {"HSE06": 0.81, "r2SCAN": 0.15}, "below_conduction_band_in_HSE06_eV": 4.87}, {"transition": "(+2/+1)", "above_valence_band_eV": {"HSE06": 2.66, "r2SCAN": 1.84}, "below_conduction_band_in_HSE06_eV": 3.03}, {"transition": "(+1/0)", "above_valence_band_eV": {"HSE06": 2.26, "r2SCAN": 1.6}, "below_conduction_band_in_HSE06_eV": 3.43}], "parts_alone": {"S_O": {"stable_charges_in_HSE06": [8, 6, 4, 2, 0, -1], "charge_transition_levels": [{"transition": "(+8/+6)", "above_valence_band_eV": {"HSE06": 0.42, "PBE0": 0.8, "r2SCAN": -0.34, "r2SCAN_in_the_large_cell": -0.28}, "below_conduction_band_in_HSE06_eV": 5.27}, {"transition": "(+6/+4)", "above_valence_band_eV": {"HSE06": 1.02, "PBE0": 1.39, "r2SCAN": 0.22, "r2SCAN_in_the_large_cell": 0.23}, "below_conduction_band_in_HSE06_eV": 4.67}, {"transition": "(+4/+2)", "above_valence_band_eV": {"HSE06": 1.46, "PBE0": 1.84, "r2SCAN": 0.67, "r2SCAN_in_the_large_cell": 0.69}, "below_conduction_band_in_HSE06_eV": 4.22}, {"transition": "(+2/0)", "above_valence_band_eV": {"HSE06": 2.02, "PBE0": 2.41, "r2SCAN": 1.23, "r2SCAN_in_the_large_cell": 1.24}, "below_conduction_band_in_HSE06_eV": 3.66}, {"transition": "(0/-1)", "above_valence_band_eV": {"HSE06": 5.57, "PBE0": 5.98, "r2SCAN": 4.71}, "below_conduction_band_in_HSE06_eV": 0.12}], "levels_of_metastable_charges_between": [{"transition": "(+8/+7)", "above_valence_band_eV": {"HSE06": 1.33, "r2SCAN": 0.43}, "below_conduction_band_in_HSE06_eV": 4.35}, {"transition": "(+6/+5)", "above_valence_band_eV": {"HSE06": 1.72, "r2SCAN": 0.73}, "below_conduction_band_in_HSE06_eV": 3.97}, {"transition": "(+5/+4)", "above_valence_band_eV": {"HSE06": 0.32, "r2SCAN": -0.29}, "below_conduction_band_in_HSE06_eV": 5.37}, {"transition": "(+4/+3)", "above_valence_band_eV": {"HSE06": 2.04, "PBE0": 2.42, "r2SCAN": 1.09, "r2SCAN_in_the_large_cell": 1.15}, "below_conduction_band_in_HSE06_eV": 3.64}, {"transition": "(+3/+2)", "above_valence_band_eV": {"HSE06": 0.88, "PBE0": 1.25, "r2SCAN": 0.25, "r2SCAN_in_the_large_cell": 0.24}, "below_conduction_band_in_HSE06_eV": 4.8}, {"transition": "(+2/+1)", "above_valence_band_eV": {"HSE06": 2.51, "PBE0": 2.9, "r2SCAN": 1.58, "r2SCAN_in_the_large_cell": 1.61}, "below_conduction_band_in_HSE06_eV": 3.18}, {"transition": "(+1/0)", "above_valence_band_eV": {"HSE06": 1.54, "PBE0": 1.92, "r2SCAN": 0.88, "r2SCAN_in_the_large_cell": 0.87}, "below_conduction_band_in_HSE06_eV": 4.15}]}}, "states": [{"method": "HSE06", "charge": 8, "stable_for_fermi_levels_eV": [0.0, 0.71], "net_spin_μB": 0, "structure": "One O lies between the sites, with 1 S at 1.52 Å, 1 Hf at 2.16 Å and 4 O at 2.37 to 2.79 Å. One S lies between the sites, with 3 O at 1.52 to 1.55 Å and 5 Hf at 2.82 to 3.03 Å. One S lies between the sites, with 1 O at 1.67 Å and 4 Hf at 2.46 to 2.93 Å. A 3-fold site of O is empty, 1.69 Å from the O, 2.64 Å from the S and 4.26 Å from the S. A 3-fold site of O is empty, 4.02 Å from the O, 5.03 Å from the S and 1.13 Å from the S. A 3-fold site of O is empty, 1.33 Å from the O, 2.29 Å from the S and 2.05 Å from the S. Of the host's other atoms, these have drawn apart: O–Hf from 2.14 to 2.85 Å.", "energy_eV": {"HSE06": -677.837}, "of_which_Kumagai_Oba_correction_eV": 6.624, "nearest_atoms": ["O -0.11 1.05 0.35", "S 0.29 1.53 1.74", "S 0.21 -1.86 -0.97", "O -0.42 0.56 2.70", "O -0.57 2.82 1.85", "O 0.12 -1.84 -2.64", "Hf 1.81 1.29 -0.61", "O -2.31 2.79 -1.49", "Hf -1.12 -3.59 -2.62", "Hf 1.60 -4.02 -0.44", "Hf -1.08 1.60 -2.72", "Hf -1.63 4.08 0.04", "O -0.66 -1.92 1.57", "Hf 1.12 -1.19 2.21", "O 2.41 0.09 1.08", "Hf -1.92 -1.23 0.07", "O 2.14 2.78 0.88", "O 0.71 0.73 -2.18", "O 0.66 -4.50 -2.26", "O -2.61 -2.40 -1.57", "O 2.63 -2.40 -1.67", "O 1.58 2.87 3.59", "O 0.22 4.77 0.28", "O 0.11 3.15 -3.23", "O 0.24 -5.33 0.31", "O 2.09 -2.54 1.01"], "next_state_found": {"method": "HSE06", "higher_by_eV": {"HSE06": 0.37}, "net_spin_μB": 0, "structure": "One S lies between the sites, with 3 O at 1.50 to 1.54 Å and 4 Hf at 2.53 to 3.13 Å. One S lies between the sites, with 1 O at 1.67 Å and 4 Hf at 2.45 to 2.97 Å. A 3-fold site of O is empty, 4.82 Å from the S and 1.11 Å from the S. A 3-fold site of O is empty, 2.06 Å from the S and 2.01 Å from the S. The two empty sites are 2.83 Å apart. Those two atoms are 4.01 Å apart. Of the host's other atoms, these have drawn apart: Hf–O from 2.05 to 2.92 Å, O–Hf from 2.14 to 2.88 Å and Hf–O from 2.14 to 3.16 Å."}}, {"method": "HSE06", "charge": 7, "stable_for_fermi_levels_eV": null, "net_spin_μB": 1, "structure": "One S lies between the sites, with 3 O at 1.58 to 1.76 Å and 5 Hf at 2.53 to 3.32 Å. One S lies between the sites, with 1 O at 1.67 Å and 4 Hf at 2.46 to 2.94 Å. A 3-fold site of O is empty, 4.62 Å from the S and 1.13 Å from the S. A 3-fold site of O is empty, 1.90 Å from the S and 2.02 Å from the S. The two empty sites are 2.83 Å apart. Those two atoms are 3.87 Å apart. Of the host's other atoms, these have drawn apart: O–Hf from 2.14 to 2.86 Å. Its largest moments, in μB, are 0.48 on S, 0.14 on O and 0.13 on O.", "energy_eV": {"HSE06": -676.496}, "of_which_Kumagai_Oba_correction_eV": 5.142}, {"method": "HSE06", "charge": 6, "stable_for_fermi_levels_eV": [0.71, 1.26], "net_spin_μB": 0, "structure": "One S lies between the sites, with 2 O at 1.61 to 1.64 Å and 4 Hf at 2.51 to 3.22 Å. One S lies between the sites, with 1 O at 1.67 Å and 4 Hf at 2.46 to 2.94 Å. A 3-fold site of O is empty, 4.60 Å from the S and 1.13 Å from the S. A 3-fold site of O is empty, 1.92 Å from the S and 2.02 Å from the S. The two empty sites are 2.83 Å apart. Those two atoms are 3.82 Å apart. Of the host's other atoms, these have drawn apart: O–Hf from 2.14 to 2.85 Å.", "energy_eV": {"HSE06": -676.419}, "of_which_Kumagai_Oba_correction_eV": 3.976, "nearest_atoms": ["S -0.28 2.36 0.94", "S 0.23 -0.99 -0.81", "O -0.42 3.67 1.87", "O -0.20 3.21 -0.47", "O 0.15 -0.99 -2.48", "Hf -1.07 -2.76 -2.48", "Hf 1.64 -3.15 -0.27", "O -0.20 1.38 2.95", "Hf 1.10 -0.15 2.40", "O -0.64 -1.08 1.71", "O 2.45 1.00 1.25", "Hf 1.82 2.21 -0.43", "Hf -1.93 -0.43 0.24", "O 0.71 -3.64 -2.12", "O -2.57 -1.56 -1.43", "O 2.68 -1.52 -1.51", "Hf -2.05 2.45 2.89", "O 0.79 1.52 -2.06", "O 0.28 -4.46 0.43", "O 2.23 3.62 1.08", "O 2.14 -1.64 1.15", "O -2.72 1.01 1.46", "O -2.05 -4.16 -1.28", "O -2.91 3.61 1.18", "O -2.10 1.06 -1.19", "Hf 2.06 0.01 -2.88"], "next_state_found": {"method": "HSE06", "higher_by_eV": {"HSE06": 0.06}, "net_spin_μB": 0, "structure": "One S lies between the sites, with 1 O at 1.69 Å and 3 Hf at 2.51 to 2.82 Å. One S lies between the sites, with 2 O at 1.61 to 1.65 Å and 3 Hf at 2.48 to 2.95 Å. A 3-fold site of O is empty, 2.15 Å from the S and 4.67 Å from the S. A 3-fold site of O is empty, 1.22 Å from the S and 1.98 Å from the S. The two empty sites are 2.83 Å apart. Those two atoms are 2.97 Å apart."}}, {"method": "HSE06", "charge": 5, "stable_for_fermi_levels_eV": null, "net_spin_μB": 1, "structure": "One S lies between the sites, with 8 O at 2.39 to 3.03 Å and 4 Hf at 2.46 to 2.91 Å. One S lies between the sites, with 2 O at 1.61 to 1.64 Å and 3 Hf at 2.50 to 2.94 Å. A 3-fold site of O is empty, 1.96 Å from the S and 4.67 Å from the S. A 3-fold site of O is empty, 1.20 Å from the S and 1.98 Å from the S. The two empty sites are 2.83 Å apart. Those two atoms are 3.07 Å apart. Its largest moments, in μB, are 0.53 on S and 0.31 on O.", "energy_eV": {"HSE06": -674.607}, "of_which_Kumagai_Oba_correction_eV": 2.958}, {"method": "HSE06", "charge": 4, "stable_for_fermi_levels_eV": [1.26, 1.52], "net_spin_μB": 0, "structure": "One S lies between the sites, with 1 O at 1.71 Å and 3 Hf at 2.53 to 2.61 Å. One S lies between the sites, with 1 O at 1.67 Å and 3 Hf at 2.52 to 2.77 Å. A 3-fold site of O is empty, 1.36 Å from the S and 2.24 Å from the S. A 3-fold site of O is empty, 3.07 Å from the S and 1.21 Å from the S. The two empty sites are 2.83 Å apart. Those two atoms are 3.01 Å apart. Of the host's other atoms, these have drawn apart: Hf–O from 2.04 to 2.66 Å.", "energy_eV": {"HSE06": -673.89}, "of_which_Kumagai_Oba_correction_eV": 2.059, "nearest_atoms": ["S -0.46 1.46 0.75", "S 0.40 -1.05 -0.67", "O 0.53 -2.11 -1.97", "O -0.51 -0.01 1.63", "Hf -1.03 1.79 -2.52", "Hf 1.62 -3.24 -0.25", "Hf 1.73 2.24 -0.24", "Hf 1.25 -0.89 2.46", "O 0.73 2.72 -2.02", "O 0.35 3.72 0.41", "Hf -1.93 -0.54 0.14", "O 2.52 -2.05 1.35", "O -2.53 0.62 -1.47", "Hf -1.96 1.86 2.85", "O -0.10 -2.29 2.97", "Hf 1.98 -0.73 -2.91", "O -0.23 -4.04 -0.52", "O 0.21 0.31 -3.15", "O -0.19 2.88 3.12", "O 2.18 0.65 1.13", "O -3.11 0.73 1.26", "O 3.02 -1.92 -1.29", "O -2.21 -1.98 -1.26", "O -2.58 3.30 1.39", "O -2.04 3.25 -1.22", "O 2.66 0.71 -1.48"], "next_state_found": {"method": "HSE06", "higher_by_eV": {"HSE06": 0.13}, "net_spin_μB": 0, "structure": "One S lies between the sites, with 2 O at 1.72 to 2.24 Å and 4 Hf at 2.42 to 3.20 Å. One S lies between the sites, with 1 O at 1.68 Å and 3 Hf at 2.50 to 2.78 Å. A 3-fold site of O is empty, 1.46 Å from the S and 2.18 Å from the S. A 3-fold site of O is empty, 3.49 Å from the S and 1.22 Å from the S. The two empty sites are 2.83 Å apart. Those two atoms are 3.28 Å apart."}}, {"method": "HSE06", "charge": 3, "stable_for_fermi_levels_eV": null, "net_spin_μB": 1, "structure": "One S lies between the sites, with 1 O at 1.69 Å and 3 Hf at 2.41 to 2.91 Å. One S lies between the sites, with 8 O at 2.41 to 3.00 Å and 4 Hf at 2.45 to 2.91 Å. A 3-fold site of O is empty, 1.45 Å from the S and 2.03 Å from the S. A 3-fold site of O is empty, 3.55 Å from the S and 1.14 Å from the S. The two empty sites are 2.83 Å apart. Those two atoms are 3.09 Å apart. Its largest moments, in μB, are 0.54 on S and 0.27 on O.", "energy_eV": {"HSE06": -671.669}, "of_which_Kumagai_Oba_correction_eV": 1.269}, {"method": "HSE06", "charge": 2, "stable_for_fermi_levels_eV": [1.52, 2.46], "net_spin_μB": 0, "structure": "One S lies 0.57 Å from a 3-fold site of O, with 1 S at 2.06 Å, 3 Hf at 2.42 to 2.63 Å and 6 O at 2.64 to 2.89 Å. One S lies between the sites, with 1 S at 2.06 Å, 4 Hf at 2.42 to 3.02 Å and 7 O at 2.72 to 3.03 Å. A 3-fold site of O is empty, 2.90 Å from the S and 1.13 Å from the S. Those two atoms are 2.06 Å apart. Of the host's other atoms, these have drawn together: Hf–O from 3.57 to 2.85 Å.", "energy_eV": {"HSE06": -670.855}, "of_which_Kumagai_Oba_correction_eV": 0.654, "nearest_atoms": ["S 0.46 -1.57 0.07", "S -0.25 0.35 0.32", "Hf -0.89 0.51 -2.37", "Hf -1.50 2.89 0.41", "O -2.31 1.70 -1.25", "Hf 2.11 0.28 -0.21", "Hf -1.71 -2.62 0.31", "O 1.01 -0.25 -2.18", "Hf 1.09 -2.08 2.57", "O -0.33 -4.05 -0.33", "O 0.37 3.66 0.49", "O 0.18 2.16 -2.91", "O -0.71 2.19 2.27", "O 2.72 -0.88 1.51", "O -2.12 -1.09 -1.13", "O -0.70 -3.09 2.19", "O -2.52 -0.98 1.52", "O 2.14 -3.56 1.31", "O -0.08 -0.53 3.16"], "next_state_found": {"method": "HSE06", "higher_by_eV": {"HSE06": 0.29}, "net_spin_μB": 0, "structure": "One S lies between the sites, with 4 Hf at 2.39 to 2.98 Å, 7 O at 2.76 to 3.07 Å and 1 S at 2.99 Å. One S lies between the sites, with 1 O at 1.68 Å and 4 Hf at 2.38 to 3.00 Å. A 3-fold site of O is empty, 2.04 Å from the S and 1.35 Å from the S. Those two atoms are 2.99 Å apart."}}, {"method": "HSE06", "charge": 1, "stable_for_fermi_levels_eV": null, "net_spin_μB": 1, "structure": "One S lies 0.76 Å from a 3-fold site of O, with 4 Hf at 2.42 to 3.03 Å, 1 S at 2.55 Å and 7 O at 2.60 to 3.00 Å. One S lies 0.85 Å from a 3-fold site of O, with 4 Hf at 2.41 to 3.07 Å, 1 S at 2.55 Å and 7 O at 2.77 to 3.06 Å. Those two atoms are 2.55 Å apart. Its largest moments, in μB, are 0.47 on S and 0.29 on S.", "energy_eV": {"HSE06": -668.199}, "of_which_Kumagai_Oba_correction_eV": 0.231}, {"method": "HSE06", "charge": 0, "stable_for_fermi_levels_eV": [2.46, 5.49], "net_spin_μB": 0, "structure": "One S lies 0.73 Å from a 3-fold site of O, with 4 Hf at 2.39 to 3.06 Å, 7 O at 2.72 to 3.03 Å and 1 S at 2.92 Å. One S lies 0.92 Å from a 3-fold site of O, with 4 Hf at 2.43 to 2.89 Å, 7 O at 2.63 to 2.91 Å and 1 S at 2.92 Å. Those two atoms are 2.92 Å apart.", "energy_eV": {"HSE06": -665.937}, "of_which_Kumagai_Oba_correction_eV": 0, "nearest_atoms": ["S -0.57 -1.34 0.10", "S 0.57 1.34 -0.10", "Hf 1.74 -0.79 -0.22", "Hf -1.68 -3.47 0.35", "Hf -1.75 1.98 0.23", "Hf -1.07 -1.09 -2.39", "Hf 0.93 1.51 2.44", "O -0.61 3.68 -0.35", "O -2.65 -2.29 -1.37", "O 2.55 0.31 1.47", "O 2.08 3.12 1.32", "O 0.81 -0.31 -2.27", "O -0.96 -2.87 2.36", "O -2.28 0.50 -1.21", "O 2.49 2.99 -1.37", "Hf 1.76 1.45 -2.73", "O -0.85 2.49 2.15", "O 3.11 0.44 -1.21"], "next_state_found": {"method": "HSE06", "higher_by_eV": {"HSE06": 0.04}, "net_spin_μB": 0, "structure": "One S lies 0.56 Å from a 3-fold site of O, with 3 Hf at 2.37 to 2.54 Å, 6 O at 2.68 to 3.04 Å and 1 S at 3.05 Å. One S lies 0.56 Å from a 3-fold site of O, with 3 Hf at 2.37 to 2.54 Å, 6 O at 2.69 to 3.04 Å and 1 S at 3.05 Å. Those two atoms are 3.05 Å apart."}}, {"method": "HSE06", "charge": -1, "stable_for_fermi_levels_eV": [5.49, 5.69], "net_spin_μB": 1, "structure": "One S lies 0.72 Å from a 3-fold site of O, with 4 Hf at 2.41 to 3.08 Å, 7 O at 2.72 to 3.02 Å and 1 S at 2.92 Å. One S lies 0.91 Å from a 3-fold site of O, with 4 Hf at 2.43 to 2.88 Å, 7 O at 2.65 to 2.92 Å and 1 S at 2.92 Å. Those two atoms are 2.92 Å apart. Its largest moments, in μB, are 0.28 on Hf.", "energy_eV": {"HSE06": -660.445}, "of_which_Kumagai_Oba_correction_eV": -0.067, "nearest_atoms": ["S -0.58 -1.34 0.09", "S 0.58 1.34 -0.09", "Hf -1.68 -3.46 0.36", "Hf 1.76 -0.81 -0.17", "Hf -1.73 1.99 0.22", "Hf -1.06 -1.08 -2.39", "Hf 0.92 1.52 2.46", "O -0.61 3.69 -0.35", "O 2.52 0.36 1.52", "O -2.67 -2.28 -1.37", "O 2.08 3.13 1.32", "O 0.80 -0.30 -2.28", "O -0.98 -2.87 2.38", "O 2.48 2.99 -1.37", "O -2.28 0.52 -1.21", "Hf 1.76 1.44 -2.72", "O -0.86 2.50 2.14", "O 3.13 0.44 -1.20", "O 1.94 -2.28 1.34"], "next_state_found": {"method": "HSE06", "higher_by_eV": {"HSE06": 0.07}, "net_spin_μB": 1, "structure": "One S lies 0.73 Å from a 3-fold site of O, with 4 Hf at 2.40 to 3.06 Å, 7 O at 2.72 to 3.03 Å and 1 S at 2.91 Å. One S lies 0.91 Å from a 3-fold site of O, with 4 Hf at 2.43 to 2.90 Å, 7 O at 2.62 to 2.93 Å and 1 S at 2.91 Å. Those two atoms are 2.91 Å apart. Its largest moments, in μB, are 0.36 on Hf."}}], "search": {"charges_tried": [-6, -5, -4, -3, -2, -1, 0, 1, 2, 3, 4, 5, 6, 7, 8], "r2SCAN_relaxations_in_the_small_cell": 967, "r2SCAN_relaxations_in_the_main_cell": 121, "HSE06_relaxations": 62}, "host_crystal": {"lattice": "relaxed in r²SCAN", "primitive_cell_Å": ["5.1140 0.0000 -0.0063", "0.0000 5.1815 0.0000", "-0.8642 0.0000 5.2243"], "atoms_Å": ["Hf 0.8923 0.2168 1.5230", "Hf 3.3574 4.9648 3.6950", "Hf 3.7896 2.8075 1.0828", "Hf 0.4602 2.3740 4.1351", "O -0.1845 3.8465 2.7241", "O 4.4343 1.3350 2.4938", "O 4.0022 1.2557 5.1060", "O 0.2476 3.9258 0.1120", "O 1.6318 0.8613 3.4243", "O 2.6180 4.3202 1.7937", "O 2.1859 3.4521 4.4058", "O 2.0639 1.7294 0.8121"], "static_permittivity_in_r2SCAN_xx_yy_zz": [19.8, 18.3, 15.0], "supercells": {"small": {"atoms": 96, "nearest_image_Å": 10.6}, "main": {"atoms": 144, "nearest_image_Å": 12.4, "matrix": [[-1, 2, -1], [1, 2, 1], [2, -1, -1]], "k_point": [0.23, -0.23, -0.208]}, "large": {"atoms": 288, "nearest_image_Å": 15.9}}}, "notes_on_the_results": {"notes_with_values_in_HSE06_unless_they_name_another_method": ["S_O–S_O(+8) has more of the host's atoms off their sites than at 0, so its further carriers may be held by the rearranged host as much as by the defect.", "S_O–S_O(+8) moves, in r²SCAN, by -0.32 eV in the large cell, so its energy isn't converged with the size.", "S_O–S_O(+8) has a charge correction of 6.6 eV, so its energy is less sure.", "S_O–S_O(+8) fits a point charge poorly, so its correction may be off by 0.4 eV, by a rough estimate.", "S_O–S_O(+6) moves, in r²SCAN, by -0.23 eV in the large cell, so its energy isn't converged with the size.", "S_O–S_O(+6) has a charge correction of 4.0 eV, so its energy is less sure.", "S_O–S_O(+6) fits a point charge poorly, so its correction may be off by 0.3 eV, by a rough estimate.", "As the cell gives it, S_O–S_O would also take the charge -2 within 0.3 eV of the conduction band. That isn't counted, as those electrons may be the host's own, and so may those of any level as near to that band.", "S_O–S_O(+6) has a state in which atoms of the host have joined or left their sites, which isn't counted, whether the host or a guest holds the further holes. It would lie under the less positive charges for a Fermi level below 1.57 eV. The state that is given lies 0.71 eV above it.", "S_O(+8) moves, in r²SCAN, by -0.21 eV in the large cell, so its energy isn't converged with the size.", "S_O(+8) has a charge correction of 6.5 eV, so its energy is less sure.", "S_O(+8) fits a point charge poorly, so its correction may be off by 0.3 eV, by a rough estimate.", "S_O(+6) has more of the host's atoms off their sites than at 0, so its further carriers may be held by the rearranged host as much as by the defect.", "S_O(+6) has a charge correction of 3.7 eV, so its energy is less sure.", "S_O(+6) fits a point charge poorly, so its correction may be off by 0.2 eV, by a rough estimate.", "S_O(+6) has a state in which atoms of the host have joined or left their sites, which isn't counted, whether the host or a guest holds the further holes. It would lie under the less positive charges for a Fermi level below 1.60 eV. The state that is given lies 1.44 eV above it.", "The search of S_O–S_O went no further than +8, its own limit, though its parts alone reach +16 in all, so near the valence band a level may be missing and the binding too weak.", "In HSE06 the host traps a hole by itself, 0.10 eV from the band's edge, so a further one that a defect holds no more than 0.05 eV deeper isn't counted."]}, "run_times": ["search of many r²SCAN relaxations, four at a time, in the small cell, 16 runs (96 atoms): 2,214 to 5,614 s each on 16 vCPUs (AMD EPYC, Intel Xeon).", "r²SCAN relaxation, in the main cell, 126 runs: 79 to 674 s each on 8 vCPUs (AMD EPYC, Intel Xeon).", "HSE06 band edges, in the primitive cell (12 atoms): 17 s on 32 vCPUs (AMD EPYC).", "r²SCAN band edges, in the primitive cell, 2 runs (12 atoms): 8 to 42 s each on 32 vCPUs (AMD EPYC).", "HSE06 relaxation, in the main cell, 63 runs: 7 to 42 s each on one H100.", "r²SCAN relaxation, in the large cell: 94 s on 32 vCPUs (AMD EPYC).", "r²SCAN relaxation, in the large cell, 9 runs: 7 to 18 s each on one H100.", "PBE0 relaxation, in the main cell, 10 runs: 6 to 16 s each on one H100.", "PBE0 band edges, in the primitive cell (12 atoms): 15 s on 32 vCPUs (AMD EPYC)."]}